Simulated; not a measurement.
{"formula": "AlN", "space_group": "P6_3mc", "property": "the elastic constants, and the bulk, shear and Young's moduli", "method": {"name": "small strains, starting from the crystal as relaxed in vdW-DF3-opt2", "program": "VASP 6.6.1", "run_in": "vdW-DF3-opt2", "as_run": ["VASP strained the relaxed crystal, in vdW-DF3-opt2."], "in_general": "The cell is strained slightly along each independent direction, its atoms are relaxed, and the elastic constants are read from the stresses, in the ground state's own method and magnetic order. The moduli are Hill's means for a dense polycrystal at 0 K. They say how a perfect crystal gives at first, and nothing of when it yields or breaks. Our DFT code, VASP or ABINIT gives the forces and stresses, and our own scripts fit the constants to them. Outside our DFT code they also relax the atoms, and they correct VASP's stress for its cutoff."}, "notes": ["VASP strained the relaxed crystal, in vdW-DF3-opt2."], "values": {"bulk_modulus_in_GPa": 199, "shear_modulus_in_GPa": 123, "Young's_modulus_in_GPa": 305}, "structure": {"cell": {"a": 3.118, "c": 5}, "sites": [["Al", "2b", "1/3", "2/3", 0], ["N", "2b", "1/3", "2/3", 0.3814]], "relaxed_in": "vdW-DF3-opt2", "starting_structure": "a measured one from the Crystallography Open Database"}, "notes_on_the_results": {"notes": ["Elastic constants in GPa (atoms relaxed under strains of about 1%, x along a and y in the plane of a and b): C₁₁ = 383, C₁₂ = 132, C₁₃ = 100, C₃₃ = 362, C₄₄ = 113.", "A polycrystal, by Hill's mean: bulk modulus 199 GPa, shear modulus 123 GPa, Young's modulus 305 GPa, Poisson's ratio 0.24."]}, "run_times": {"this_calculation": ["The learned potential PET-OMat, finite-difference Hessian to precondition DFT's relaxation, 4 runs (4 atoms): 12 to 14 s each on 4 vCPUs (AMD EPYC), summing to 52 s.", "VASP, vdW-DF3-opt2 relaxation in a fixed cell for the elastic constants, 4 runs (4 atoms, 486 k-points): from 28 s to 52 s (both of those: 3 steps) on 16 vCPUs, summing to 2.4 min.", "Together these used 42 vCPU-minutes."]}}